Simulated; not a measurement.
{"formula": "CaAl2TiO6", "space_group": "C2/c", "property": "refractive index and optical absorption", "method": {"name": "r²SCAN by independent particles, moved to HSE06's gap, without excitons, local fields, phonons or spin–orbit coupling", "program": "dft", "known_error": "In our tests on 54 crystals with direct gaps over 1.2 eV, it missed the refractive index measured below the gap by 3% on average, while Abbe numbers were about a quarter too high, and absorption near the edge was often only half the measured."}, "notes": ["The onsets share the error of HSE06's gap. In our tests on 35 oxides of early transition metals to which it gave over 4 eV, HSE06's gap was always wider than the measured one, mostly an edge of absorption, by 1.0 eV on average.", "Coordinates of k are in the reciprocal axes of the conventional cell.", "The remaining notes are on the crystal's structure and ground state.", "In a wide-gap oxide of Ti, V, Nb, Ta, Mo or W, the gap in r²SCAN is typically 0 to 15% below the measured edge of absorption, by our tests."], "structure": {"cell": {"a": 8.692, "b": 10.685, "c": 5.974, "beta": 115.89}, "sites": [["Ca", "4e", 0, 0.1068, 0.25], ["Al", "8f", 0.1294, 0.4266, 0.1718], ["Ti", "4e", 0, 0.8047, 0.25], ["O", "8f", 0.099, 0.267, 0.0576], ["O", "8f", 0.1193, 0.45, 0.4632], ["O", "8f", 0.1326, 0.0817, 0.6887]], "relaxed_in": "r²SCAN", "starting_structure": "a calculated one from the Alexandria database"}, "values": {"refractive_index_at_long_wavelengths": 1.76, "electronic_permittivity": 3.11, "refractive_index_at_589_nm": 1.79, "refractive_index_at_589_nm_by_polarisation": {"nearly perpendicular to the bc plane": 1.75, "along b": 1.78, "at 4° from c": 1.84}, "birefringence_at_long_wavelengths": 0.092, "birefringence_at_589_nm": 0.096, "abbe_number": 43, "onset_of_direct_absorption_at_1_per_μm_eV": 5.71, "onset_above_band_gap_eV": 0.09, "onset_of_direct_absorption_at_10_per_μm_eV": 6.11, "direct_absorption_at_589_nm_per_μm": 0, "efficiency_of_an_ideal_solar_cell_0.5_μm_thick_by_direct_absorption_percent": 0.0}, "ground_state": {"method": "r²SCAN", "program": "dft", "energy_above_hull_meV_per_atom": 93, "magnetic_order": "none"}, "notes_on_the_results": {"notes": ["Every transition is moved up by 1.35 eV, which makes the least direct gap 5.68 eV, as in HSE06. The band gap in HSE06 is 5.62 eV, and without phonons nothing is absorbed between the two.", "The transition across r²SCAN's least direct gap, at a point near k = (0.51, 0, −0.32), is forbidden or nearly so: its Kane energy 2|p|²/m is under 0.01 eV. The first transition at that point whose mean Kane energy is 1 eV or more lies 2.16 eV higher.", "Some polarisation reaches 1 per μm at 5.69 eV, and at 5.86 eV all of them do, a spread of 0.17 eV. The first polarisation lies at 14° from a and the last along b, 90° apart.", "Up to 13 eV, the mean ε₂, smoothed, has peaks of 2.4 at 6.7 eV and 3.6 at 8.9 eV."]}, "run_times": {"this_property": ["HSE06 single point with band energies (20 atoms, 24 k-points, bands at 7 k-points): 30 s on 16 vCPUs (AMD EPYC).", "r²SCAN single point with independent-particle optics, 2 runs (20 atoms, 75 k-points): 19 s (1 k-point for the optics, 54 empty bands) and 8.2 min (76 empty bands) on 4 vCPUs (AMD EPYC).", "Together these used 42 vCPU-minutes."]}}